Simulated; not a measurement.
{"defect": "a vacancy of O", "passivant": "H", "place": "0.2 Å into the monoclinic HfO₂ from interface 1, monoclinic HfO₂(001) under amorphous SiO₂", "stack": "monoclinic HfO₂(001) on amorphous SiO₂", "series": ["the passivants of one O vacancy (at O227, a vacancy of O) in a stack of monoclinic HfO₂(001) on amorphous SiO₂, by the passivant", "H at the O vacancy of amorphous SiO₂ in a stack of monoclinic HfO₂(001) on amorphous SiO₂, by its depth at interface 1, monoclinic HfO₂(001) under amorphous SiO₂"], "model": "The clean cell has 267 atoms and is 11.5 × 11.6 Å in the plane. It repeats 13 Å of monoclinic HfO₂ and 14 Å of amorphous SiO₂, with no vacuum. The periodic stack has 13 Å of monoclinic HfO₂(001), at its own lattice, and 14 Å of amorphous SiO₂, with two abrupt interfaces and no hydrogen. The glass was melted and quenched between the crystal's faces, with springs to keep the crystal whole, on the learned potential NEP89, and then annealed on the learned potential PET-MAD, while a restraint kept the layers from polarising along the normal. This one was chosen from 8 that r²SCAN relaxed, by their energies, gaps, built-in fields and odd coordinations. r²SCAN aged it by keeping whichever of 377 local disturbances lowered it, and relaxed its atoms and its period. It is one model of many possible local structures.", "method": "Plane-wave PAW DFT in our DFT code, with waves that fade out about a cutoff of 510 eV and end at 561, the one k-point (¼, ¼, ¼) and 0.01 eV of Gaussian smearing. The meta-GGA r²SCAN and the screened hybrid HSE06 each relaxed all the atoms, at a fixed lattice. The learned potential PET-MAD, which knows no charge, relaxed 44 starts of the bare defect and 46 with the passivant, and proposed their forms. Rough neutral single points, and then the relaxed states' orbitals, suggested which charges could be stable with the Fermi level between about -0.5 and 6.9 eV on HSE06's scale below. No charge past ±4 was tried, nor past ±2 in a cell that differs from the clean one only by an O atom or an added H. r²SCAN relaxed the likeliest forms, and any that were built by rule, with the charge +2, +1, 0, −1 or −2 when bare and +3, +2, +1, 0, −1, −2 or −3 with the passivant. In each charge that the bare defect or the passivated one held, it also relaxed any new form among the lowest two that another learned potential found from those forms and 32 or more distortions. For the bare and the passivated defect that search had two rounds, whose starts and forms are counted together, repeats included. The second had more and other distortions, and handed up to twice as many forms to r²SCAN. At the last, a form in which the passivant had left the vacancy also counted if its charge lay at either of them. Where the passivant lay over 1.2 Å above or below the vacancy, and the fitted dipole put the charge towards that, the model of the images was centred where that dipole was least, of five points from one to the other. HSE06 relaxed the lowest of them, and further starts. Each charge's lowest state was then solved again with a free spin and a search for lower electronic states. A charge counts only if it stays at the defect, and its periodic images are removed by this study's own solution of Komsa and Pasquarello's model for layered dielectrics. The single points are only of the charges that HSE06 holds. So small a cell can't show a shallow level. A layer's band edges are calculated apart, in the same functional on a k-mesh, and lined up by the potential at its inner atoms. They are the bulk material's, and lack a thin layer's confinement, though a monolayer's are those of the lone sheet. A crystal's have r²SCAN's shift from spin–orbit coupling, which nothing else has, and a glass's lie in the tails of its bands. No energy has vibrations or temperature.", "known_errors": "Against 10 measured activation energies of H₂'s reaction with dangling bonds and of the H's loss, with zero-point terms, HSE06 was 0.35 eV off on average (16% of their size). That missed our marks, but beat predicting no change between like cases. The others' mean misses were: HISS 0.36 eV (17%), r²SCAN 0.39 eV (18%). At the Si and Ge of a channel, its barriers counted from H₂ in the gas were on average 0.33 eV too low (21%), and its energies to free an H atom 0.48 eV too high (18%). Some of the measured barriers count from H₂ dissolved in the oxide, which could move that first error by 0.1 eV (6%) either way. Those are all in Si, SiGe, SiC or SiO₂, and no other material's, passivant's or step's energy was checked. r²SCAN's anharmonic X–H stretches were on average 2.6% from 12 measured ones, some of them on free surfaces. That failed our check, as it did no better between like cases than predicting no change. Against 10 measured levels of dangling bonds at Si and SiC under SiO₂, HSE06 was 0.58 eV off on average (28% of the gap). That failed our check, as it did no better between like cases than predicting no change. On Si its +1/0 levels were on average 0.31 eV too low (28%), and its 0/−1 levels 0.13 eV too high (12%). On SiC those of a C adatom over a second-layer C, which may not be the measured centre, were 2.01 eV too high (62%). Against 46 measured levels of main-group defects in bulk crystals, placed in the middle of such stacks' channels, HSE06 gave a value for 43, and was 0.13 eV off on average (7% of the gap). That missed our marks, but beat predicting no change between like cases. Against 24 measured levels of transition metals placed likewise, HSE06 was 0.18 eV off on average (13% of the gap). That passed our check. Against 9 measured levels in insulators, which are less surely assigned, HSE06 gave a value for 7, and was 0.54 eV off on average (8% of the insulator's calculated gap), mostly too low. That missed our marks, but beat predicting no change between like cases. Against 36 measured valence offsets at insulators, HSE06 was 0.73 eV off on average (36% of their size), mostly too low. That missed our marks, but beat predicting no change between like cases. HSE06's isotropic hyperfine couplings were a median of 22% from 9 measured ones. That missed our marks, but beat predicting no change between like cases. This stack's HSE06 barrier for holes from monoclinic HfO₂ into amorphous SiO₂, as a mean over its interfaces, is 0.44 eV (43%) under the median of 2 laboratories' measurements. A 4×4 k-mesh moved r²SCAN's formation energies of seven defects by up to 0.03 eV (about 1%) in a stack on Si that is 12 Å wide, and a Si vacancy's by 0.18 eV (about 5%) in one of 11 Å. The search for forms had one round unless the method says two, and it can miss a lower one, above all in a glass. After one round, a harder search put some charge over 0.1 eV lower in r²SCAN in 18 of 70 random defects, by 0.55 eV on average (19% of those formation energies) and up to 1.3. After two, a third round did so in 8 of 50 others, by 0.47 eV on average (23% of those formation energies) and up to 1.0. A state with fewer than two unpaired electrons had our DFT code's light search for lower electronic states, and its standard one lowered none of 180 such states. In 139 defects, VASP's r²SCAN levels on the same structures differed by 0.02 eV on average (0.8% of the first layer's HSE06 gap). In 73 cases drawn at random, a wider search from another seed found a passivated form over 0.1 eV lower in r²SCAN for 21, by up to 3.44 eV (74% of its binding energy). In 69 cases, VASP's r²SCAN binding energy on the same structures differed by 0.03 eV on average (0.5%).", "notes": ["In HSE06's charge +3 the passivant has left the vacancy's neighbours, and bonds only to O266. The vacancy has itself moved or spread, so that charge's energies and levels include a rearrangement, which the bare defect's may lack. ", "In HSE06's charge +2 the passivant has left the vacancy's neighbours, and bonds only to O266. The vacancy has itself moved or spread, so that charge's energies and levels include a rearrangement, which the bare defect's may lack. ", "In HSE06's charge +1 and 0 the passivated vacancy has moved or spread, by the test that the bare one has. Such a charge's energies and levels include that rearrangement.", "The lone interstitial: In HSE06's charge +1 it brings the new bond O207–H268. In HSE06's charge −1 it brings the new bond Si167–H268.", "Where a charge has rebonded, that goes into its binding and reaction energies too.", "Bare: In r²SCAN the search found a lower electronic state for charge −2, whose energy is given without a relaxation of its own.", "Bare: In HSE06's charge +2 every held start rebonded, so that the defect left the site at which it was made, or spread into the glass. A level to a charge that stayed includes that rearrangement, which needn't be undone when the carrier returns.", "Bare: In charge +2 the atoms ended in different forms in HSE06 and r²SCAN, so part of their difference is one of structure.", "Bare: At a level outside the gap of monoclinic HfO₂, one of the two charges would in time give its carrier to those bands. It stays at the defect here, since this thin cell's gap is wider or its own atoms hold it.", "With the passivant: In HSE06 these atoms have left their sites in the clean stack, by up to 2.3 Å: in charge +3 and +2, O138 and O233; in charge +1 and 0, H268 and O233. The energies and levels of such a charge include that rearrangement.", "With the passivant: In HSE06's charge +3 and +2 the stack has rebonded well beyond the defect, and an atom over 5 Å away has moved by over 1 Å. Its energy and levels include that rearrangement.", "With the passivant: The defect may have further levels in its own layer's wider gap, since a charge whose orbital lies in the bands of monoclinic HfO₂ can't be kept on it here.", "With the passivant: In charge +3 it lies 1.6 Å into the amorphous SiO₂ from interface 1, monoclinic HfO₂(001) under amorphous SiO₂.", "With the passivant: In charge +2 it lies 1.6 Å into the amorphous SiO₂ from interface 1, monoclinic HfO₂(001) under amorphous SiO₂.", "With the passivant: In charge +1 it lies 1.0 Å into the amorphous SiO₂ from interface 1, monoclinic HfO₂(001) under amorphous SiO₂.", "With the passivant: In charge 0 it lies 1.1 Å into the amorphous SiO₂ from interface 1, monoclinic HfO₂(001) under amorphous SiO₂.", "The interstitial H that some binding energies count from isn't at the named place in every charge. In HSE06 its charge +1 lies 1.3 Å into the amorphous SiO₂."], "conventions": "Edges, levels and orbitals count from each functional's own valence edge of monoclinic HfO₂, where that layer comes nearest to the bare defect, though a lone interstitial inside that layer counts from the edge at its own place. A built-in field makes that edge vary with depth, which moves any energy that changes the charge. A binding energy is what it takes to remove the passivant, and a reaction energy is negative where passivation gives energy off. An energy at an edge or at mid-gap has the Fermi level there in monoclinic HfO₂, and each defect in its lowest held charge. Atoms keep their numbers in the clean stack, added ones follow those, and z runs across the layers. Each near atom is at its periodic image nearest the defect, so a bond may cross the cell's edge. An IAO charge is an atom's charge in our DFT code's intrinsic atomic orbitals.", "band_edges_eV": {"HSE06": {"monoclinic HfO₂": {"valence": 0.0, "conduction": 5.68}, "amorphous SiO₂": {"valence": -0.54, "conduction": 6.93}}, "HISS": {"monoclinic HfO₂": {"valence": 0.0, "conduction": 6.51}, "amorphous SiO₂": {"valence": -0.62, "conduction": 7.92}}, "TASK": {"monoclinic HfO₂": {"valence": 0.0, "conduction": 5.51}, "amorphous SiO₂": {"valence": -0.47, "conduction": 8.03}}, "r²SCAN": {"monoclinic HfO₂": {"valence": 0.0, "conduction": 4.58}, "amorphous SiO₂": {"valence": -0.45, "conduction": 5.92}}, "G₀W₀ from HSE06, in the bulk crystal, on HSE06's scale, with no like correction to the defect's levels": {"known_error": "G₀W₀'s edges aren't shown to be better than the hybrids'. It has no vertex terms or vibrations, its gap of Si is 1.41 eV, or 26% over the 1.12 measured at room temperature, and a start from r²SCAN made seven crystals' gaps 6 to 15% narrower.", "monoclinic HfO₂": {"valence": -0.84, "conduction": 5.76}}}, "binding_energy_eV": {"against a free H atom": {"with both in charge +2": {"HSE06": 0.39, "HISS": 0.28}, "with both in charge +1": {"HSE06": 4.4, "HISS": 4.5, "r²SCAN": 4.45}, "with both in charge 0": {"HSE06": 1.87, "HISS": 1.92, "r²SCAN": 2.06}, "with both in charge −1": {"HSE06": 3.32, "HISS": 3.4, "r²SCAN": 3.35}, "at the valence edge": {"HSE06": 4.99, "HISS": 5.56}, "at mid-gap": {"HSE06": 2.15, "HISS": 2.3}, "at the conduction edge": {"HSE06": 3.21, "HISS": 3.18, "r²SCAN": 3.35}}, "against interstitial H, as found at one place 3.2 Å into the amorphous SiO₂": {"at the valence edge, where HSE06 gives that the charge +1": {"HSE06": -1.0}, "at mid-gap, where HSE06 gives that the charge +1": {"HSE06": -1.0}, "at the conduction edge, where HSE06 gives that the charge −1": {"HSE06": 0.98, "r²SCAN": 1.3}}}, "reaction_energy_at_mid-gap_eV": {"exchanging atoms with H₂ molecules": {"HSE06": 0.11, "HISS": -0.04}}, "effect on the gap of monoclinic HfO₂": {"bare, it has a deep level in the gap, with a charge that has rebonded; with the passivant, it has a deep level in the gap, but in charge +3 the passivant has left the vacancy": ["HSE06", "HISS", "TASK", "r²SCAN"]}, "lowest_held_charges_as_the_Fermi_level_rises_through_that_gap": {"bare": {"HSE06": ["+2", "0", "−1", "−2"], "HISS": ["+2", "0", "−1", "−2"], "TASK": ["+2", "0", "−1"], "r²SCAN": ["+2", "0", "−1"]}, "passivated": {"HSE06": ["+3", "+1", "−1"], "HISS": ["+3", "+1", "−1"], "TASK": ["+3", "+1", "−1"], "r²SCAN": ["+3", "+1", "−1"]}}, "charge_transition_levels_eV": {"bare": {"+2/+1, which are never the lowest together in HSE06": {"HSE06": 6.41, "HISS": 7.07, "TASK": 6.78}, "+2/0": {"HSE06": 4.54, "HISS": 5.19, "TASK": 4.63, "r²SCAN": 3.39}, "+1/0, which are never the lowest together in HSE06": {"HSE06": 2.66, "HISS": 3.3, "TASK": 2.47, "r²SCAN": 1.97}, "0/−1": {"HSE06": 5.32, "HISS": 6.02, "TASK": 4.92, "r²SCAN": 4.47}, "−1/−2": {"HSE06": 5.57, "HISS": 6.29, "TASK": 5.62, "r²SCAN": 4.79}}, "passivated": {"+3/+2, which are never the lowest together in HSE06": {"HSE06": 4.6, "HISS": 5.28, "TASK": 4.3, "r²SCAN": 3.79}, "+3/+1": {"HSE06": 3.5, "HISS": 4.07, "TASK": 3.2, "r²SCAN": 2.66}, "+2/+1, which are never the lowest together in HSE06": {"HSE06": 2.4, "HISS": 2.86, "TASK": 2.1, "r²SCAN": 1.53}, "+1/0, which are never the lowest together in HSE06": {"HSE06": 5.2, "HISS": 5.87, "TASK": 4.74, "r²SCAN": 4.35}, "+1/−1": {"HSE06": 4.54, "HISS": 5.2, "TASK": 4.5, "r²SCAN": 3.77}, "0/−1, which are never the lowest together in HSE06": {"HSE06": 3.88, "HISS": 4.54, "TASK": 4.25, "r²SCAN": 3.18}}}, "agreement_of_the_functionals": {"spread_of_the_binding_energy_at_mid-gap": "0.52 eV, or 24% of HSE06's binding energy", "all_give_the_reaction_with_the_elements_one_sign": false}, "bare_at_mid-gap_in_HSE06": [{"charge": "+2", "net_spin_moment_mu_B": 0, "atoms": [{"atom": "Si152", "bonds_angstrom": {"O145": 1.59, "O237": 1.622, "O265": 1.639, "O233": 1.662}, "bond_angles_degrees": [96.3, 103.7, 104.7, 109.6, 114.4, 124.2], "iao_charge": 1.78, "iao_charge_in_the_clean_stack": 1.76}, {"atom": "Hf46", "bonds_angstrom": {"O249": 1.921, "O145": 2.011, "O122": 2.026, "O149": 2.136, "O118": 2.19, "O106": 2.344}, "iao_charge": 1.57, "iao_charge_in_the_clean_stack": 1.56}, {"atom": "Hf41", "bonds_angstrom": {"O105": 2.038, "O130": 2.073, "O94": 2.085, "O138": 2.133, "O116": 2.18, "O233": 2.251, "O265": 2.477}, "iao_charge": 1.59, "iao_charge_in_the_clean_stack": 1.59}, {"atom": "Hf36", "bonds_angstrom": {"O88": 1.98, "O92": 2.051, "O73": 2.083, "O106": 2.09, "O122": 2.116, "O62": 2.199}, "iao_charge": 1.53, "iao_charge_in_the_clean_stack": 1.55}, {"atom": "O117", "bonds_angstrom": {"Hf45": 2.076, "Hf47": 2.084, "Hf31": 2.449}, "bond_angles_degrees": [99.1, 121.5, 125.5], "iao_charge": -0.84, "iao_charge_in_the_clean_stack": -0.84}, {"atom": "O145", "bonds_angstrom": {"Si152": 1.59, "Hf46": 2.011}, "bond_angles_degrees": [142.3], "iao_charge": -0.86, "iao_charge_in_the_clean_stack": -0.86}, {"atom": "Hf42", "bonds_angstrom": {"O241": 1.92, "O122": 1.976, "O92": 2.052, "O244": 2.078, "O114": 2.144, "O109": 2.317}, "iao_charge": 1.52, "iao_charge_in_the_clean_stack": 1.53}, {"atom": "O233", "bonds_angstrom": {"Si152": 1.662, "Hf48": 2.119, "Hf41": 2.251}, "bond_angles_degrees": [102.4, 105.5, 143.0], "iao_charge": -0.87, "iao_charge_in_the_clean_stack": -0.86}], "distances_across_the_defect_angstrom": {"Si152–Hf41": 3.07, "Si152–Hf46": 3.41, "Hf46–Hf41": 4.19}, "new_bonds_angstrom": {"Hf41–O138": 2.13, "Hf41–O233": 2.25, "Hf46–O145": 2.01, "Hf48–O244": 2.27, "Si152–O265": 1.64}, "broken_bonds_angstrom": {"Hf36–O117": 2.85, "Hf41–O145": 3.65, "Hf42–O233": 4.14, "Hf45–O138": 4.01, "Hf47–O265": 4.68, "Hf48–O145": 3.96, "Hf49–O244": 3.57}, "largest_move_of_a_host_atom_angstrom": {"within 5 Å": 3.01, "beyond": 0.58}, "included_correction_for_periodic_images_eV": 0.21}], "passivated_in_HSE06": [{"charge": "+3", "net_spin_moment_mu_B": 0, "atoms": [{"atom": "H268", "bonds_angstrom": {"O266": 0.965}, "iao_charge": 0.44}, {"atom": "Hf36", "bonds_angstrom": {"O88": 1.978, "O92": 2.053, "O73": 2.078, "O106": 2.095, "O122": 2.119, "O62": 2.193}, "iao_charge": 1.54, "iao_charge_in_the_clean_stack": 1.55}, {"atom": "O117", "bonds_angstrom": {"Hf45": 2.064, "Hf47": 2.077, "Hf31": 2.476}, "bond_angles_degrees": [98.4, 123.2, 125.5], "iao_charge": -0.83, "iao_charge_in_the_clean_stack": -0.84}, {"atom": "Hf41", "bonds_angstrom": {"O105": 2.016, "O94": 2.06, "O130": 2.085, "O116": 2.17, "O138": 2.173, "O233": 2.243, "O265": 2.594}, "iao_charge": 1.59, "iao_charge_in_the_clean_stack": 1.59}, {"atom": "O145", "bonds_angstrom": {"Si152": 1.588, "Hf46": 2.016}, "bond_angles_degrees": [143.3], "iao_charge": -0.86, "iao_charge_in_the_clean_stack": -0.86}, {"atom": "Hf42", "bonds_angstrom": {"O241": 1.931, "O122": 1.973, "O92": 2.044, "O244": 2.079, "O114": 2.142, "O109": 2.299}, "iao_charge": 1.53, "iao_charge_in_the_clean_stack": 1.53}, {"atom": "O233", "bonds_angstrom": {"Si152": 1.665, "Hf48": 2.137, "Hf41": 2.243}, "bond_angles_degrees": [104.9, 105.3, 140.3], "iao_charge": -0.87, "iao_charge_in_the_clean_stack": -0.86}, {"atom": "Hf45", "bonds_angstrom": {"O249": 1.954, "O117": 2.064, "O124": 2.075, "O255": 2.112, "O98": 2.113, "O106": 2.181}, "iao_charge": 1.54, "iao_charge_in_the_clean_stack": 1.57}], "new_bonds_angstrom": {"Hf41–O138": 2.17, "Hf41–O233": 2.24, "Hf46–O145": 2.02, "Hf48–O244": 2.26, "Si152–O265": 1.64, "O266–H268": 0.97}, "broken_bonds_angstrom": {"Hf36–O117": 2.87, "Hf41–O145": 3.66, "Hf42–O233": 4.16, "Hf45–O138": 3.99, "Hf47–O265": 4.78, "Hf48–O145": 3.94, "Hf49–O244": 3.57}, "largest_move_of_a_host_atom_angstrom": {"within 5 Å": 2.23, "beyond": 3.0}, "included_correction_for_periodic_images_eV": 0.57, "near_atoms_angstrom": {"O265": [-0.07, 0.19, -0.29], "Si152": [-1.34, -0.83, -0.03], "Si166": [0.21, 1.73, 0.12], "O237": [-1.78, -0.65, 1.52], "O145": [-0.87, -2.18, -0.71], "O260": [0.13, 1.96, 1.69], "O266": [1.85, 1.86, -0.2], "O233": [-2.38, -0.14, -1.13], "O138": [-0.65, 2.48, -1.04], "Hf41": [-1.05, 0.97, -2.56], "H268": [2.4, 1.64, 0.57], "O130": [1.01, -2.79], "O149": [2.09, -2.26, -0.99], "O211": [0.91, -3.28], "Hf46": [0.39, -2.96, -2.08], "Si161": [2.29, -3.1, 0.37], "Hf50": [2.82, 1.76, -2.21], "Si151": [-3.17, -1.04, 2.31], "O94": [-0.6, -0.35, -4.07], "O116": [-2.95, 0.56, -3.52], "O105": [-1.31, 2.56, -3.77], "Hf48": [-4.14, -0.61, -2.24], "O122": [-1.32, -3.43, -3.06], "O249": [0.67, -4.69, -1.3], "O244": [-4.04, -2.64, -1.27], "O255": [2.49, 4.09, -1.44], "Hf47": [-1.95, 4.35, -1.69], "O109": [-3.59, -1.93, -3.81], "Hf42": [-3.2, -3.9, -2.69], "O117": [-0.49, 4.93, -3.05], "O106": [0.93, -4.33, -3.89], "Hf45": [1.43, 5.52, -2.57], "Hf31": [0.03, 3.65, -5.11], "O98": [1.78, 4.33, -4.28], "O88": [-1.38, -2.66, -5.61], "O241": [-3.13, -5.55, -1.71], "Hf36": [-0.91, -4.44, -4.88], "O124": [3.24, -5.5, -3.09], "O92": [-2.88, -4.85, -4.47], "O114": [-5.14, -4.15, -3.57], "O62": [0.55, -4.04, -6.46], "O73": [-0.81, 5.38, -6.01]}}, {"charge": "+2", "net_spin_moment_mu_B": 1, "atoms": [{"atom": "H268", "bonds_angstrom": {"O266": 0.965}, "iao_charge": 0.44}, {"atom": "Hf43", "bonds_angstrom": {"O93": 2.047, "O129": 2.107, "O111": 2.189, "O253": 2.224, "O133": 2.239, "O108": 2.344, "O141": 2.406}, "iao_charge": 1.43, "iao_charge_in_the_clean_stack": 1.63}, {"atom": "Hf50", "bonds_angstrom": {"O111": 2.057, "O130": 2.076, "O104": 2.148, "O135": 2.15, "O133": 2.163, "O266": 2.256, "O255": 2.579}, "iao_charge": 1.45, "iao_charge_in_the_clean_stack": 1.61}, {"atom": "Hf36", "bonds_angstrom": {"O88": 1.978, "O92": 2.051, "O73": 2.083, "O106": 2.087, "O122": 2.119, "O62": 2.195}, "iao_charge": 1.53, "iao_charge_in_the_clean_stack": 1.55}, {"atom": "O117", "bonds_angstrom": {"Hf45": 2.076, "Hf47": 2.086, "Hf31": 2.459}, "bond_angles_degrees": [98.2, 121.3, 126.3], "iao_charge": -0.84, "iao_charge_in_the_clean_stack": -0.84}, {"atom": "Hf41", "bonds_angstrom": {"O105": 2.012, "O94": 2.06, "O130": 2.069, "O138": 2.163, "O116": 2.2, "O233": 2.25, "O265": 2.641}, "iao_charge": 1.58, "iao_charge_in_the_clean_stack": 1.59}, {"atom": "O145", "bonds_angstrom": {"Si152": 1.585, "Hf46": 2.021}, "bond_angles_degrees": [141.9], "iao_charge": -0.86, "iao_charge_in_the_clean_stack": -0.86}, {"atom": "Hf42", "bonds_angstrom": {"O241": 1.931, "O122": 1.972, "O92": 2.045, "O244": 2.075, "O114": 2.131, "O109": 2.308}, "iao_charge": 1.52, "iao_charge_in_the_clean_stack": 1.53}], "new_bonds_angstrom": {"Hf41–O138": 2.16, "Hf41–O233": 2.25, "Hf46–O145": 2.02, "Hf48–O244": 2.3, "Si152–O265": 1.64, "O266–H268": 0.97}, "broken_bonds_angstrom": {"Hf36–O117": 2.85, "Hf41–O145": 3.69, "Hf42–O233": 4.18, "Hf45–O138": 3.97, "Hf47–O265": 4.81, "Hf48–O145": 3.93, "Hf49–O244": 3.6}, "largest_move_of_a_host_atom_angstrom": {"within 5 Å": 2.29, "beyond": 3.04}, "hirshfeld_spins": {"Hf43": 0.35, "Hf34": 0.05}, "hyperfine_couplings_MHz": [{"atom": "Hf43", "isotope": "Hf-177", "isotropic": -17.2, "principal_values": [-28.3, -19.9, -3.4]}, {"atom": "O111", "isotope": "O-17", "isotropic": -3.4, "principal_values": [-17.5, 2.9, 4.3]}, {"atom": "Hf50", "isotope": "Hf-177", "isotropic": -8.6, "principal_values": [-16.7, -13.2, 4.1]}, {"atom": "O104", "isotope": "O-17", "isotropic": -2.9, "principal_values": [-9.7, 0.4, 0.8]}], "localised_orbitals": [{"eV": 3.74, "spin": "up", "filling": 1.0, "largest_shares": {"Hf43": 0.28, "Hf50": 0.21, "O111": 0.09, "O253": 0.05}}], "included_correction_for_periodic_images_eV": 0.32}, {"charge": "+1", "net_spin_moment_mu_B": 0, "atoms": [{"atom": "H268", "bonds_angstrom": {"Si152": 1.471}, "iao_charge": -0.18}, {"atom": "Hf42", "bonds_angstrom": {"O241": 1.92, "O122": 1.968, "O92": 2.052, "O244": 2.092, "O114": 2.155, "O109": 2.311}, "iao_charge": 1.52, "iao_charge_in_the_clean_stack": 1.53}, {"atom": "O233", "bonds_angstrom": {"Si152": 1.598, "Hf46": 2.008}, "bond_angles_degrees": [146.2], "iao_charge": -0.87, "iao_charge_in_the_clean_stack": -0.86}, {"atom": "Hf48", "bonds_angstrom": {"O121": 2.013, "O116": 2.11, "O109": 2.132, "O145": 2.141, "O253": 2.141, "O248": 2.221, "O244": 2.26}, "iao_charge": 1.59, "iao_charge_in_the_clean_stack": 1.55}, {"atom": "Hf49", "bonds_angstrom": {"O124": 1.919, "O191": 1.925, "O114": 2.057, "O141": 2.08, "O108": 2.298}, "iao_charge": 1.57, "iao_charge_in_the_clean_stack": 1.58}, {"atom": "O244", "bonds_angstrom": {"Si189": 1.633, "Hf42": 2.092, "Hf48": 2.26}, "bond_angles_degrees": [98.8, 104.9, 155.2], "iao_charge": -0.85, "iao_charge_in_the_clean_stack": -0.87}], "new_bonds_angstrom": {"Hf46–O233": 2.01, "Hf48–O244": 2.26, "O133–Si171": 1.94, "Si152–H268": 1.47}, "broken_bonds_angstrom": {"Hf42–O233": 3.63, "Hf48–O233": 3.99, "Hf49–O244": 3.63}, "largest_move_of_a_host_atom_angstrom": {"within 5 Å": 2.31, "beyond": 0.56}, "included_correction_for_periodic_images_eV": 0.05}, {"charge": "0", "net_spin_moment_mu_B": 1, "atoms": [{"atom": "H268", "bonds_angstrom": {"Si152": 1.474}, "iao_charge": -0.18}, {"atom": "Hf41", "bonds_angstrom": {"O265": 2.038, "O130": 2.107, "O94": 2.129, "O116": 2.144, "O145": 2.223, "O105": 2.234}, "iao_charge": 1.32, "iao_charge_in_the_clean_stack": 1.59}, {"atom": "Hf42", "bonds_angstrom": {"O241": 1.915, "O122": 1.967, "O92": 2.055, "O244": 2.09, "O114": 2.16, "O109": 2.342}, "iao_charge": 1.52, "iao_charge_in_the_clean_stack": 1.53}, {"atom": "O233", "bonds_angstrom": {"Si152": 1.597, "Hf46": 2.035}, "bond_angles_degrees": [126.9], "iao_charge": -0.86, "iao_charge_in_the_clean_stack": -0.86}, {"atom": "Hf48", "bonds_angstrom": {"O121": 2.02, "O116": 2.097, "O145": 2.119, "O109": 2.133, "O253": 2.142, "O248": 2.237, "O244": 2.277}, "iao_charge": 1.58, "iao_charge_in_the_clean_stack": 1.55}, {"atom": "Hf49", "bonds_angstrom": {"O124": 1.916, "O191": 1.924, "O114": 2.051, "O141": 2.078, "O108": 2.319}, "iao_charge": 1.57, "iao_charge_in_the_clean_stack": 1.58}, {"atom": "O244", "bonds_angstrom": {"Si189": 1.628, "Hf42": 2.09, "Hf48": 2.277}, "bond_angles_degrees": [98.3, 104.7, 156.4], "iao_charge": -0.85, "iao_charge_in_the_clean_stack": -0.87}], "new_bonds_angstrom": {"Hf46–O233": 2.04, "Hf48–O244": 2.28, "O133–Si171": 1.96, "Si152–H268": 1.47}, "broken_bonds_angstrom": {"Hf42–O233": 3.54, "Hf48–O233": 4.02, "Hf49–O244": 3.57}, "largest_move_of_a_host_atom_angstrom": {"within 5 Å": 2.23, "beyond": 0.53}, "hirshfeld_spins": {"Hf41": 0.42, "Hf46": 0.22}, "hyperfine_couplings_MHz": [{"atom": "Hf41", "isotope": "Hf-177", "isotropic": 330.0, "principal_values": [313.6, 319.3, 357.1]}, {"atom": "Hf46", "isotope": "Hf-177", "isotropic": 86.3, "principal_values": [72.5, 76.0, 110.4]}, {"atom": "Si152", "isotope": "Si-29", "isotropic": -37.8, "principal_values": [-39.3, -37.3, -36.9]}, {"atom": "H268", "isotope": "H-1", "isotropic": 19.1, "principal_values": [14.2, 16.5, 26.6]}], "localised_orbitals": [{"eV": 4.26, "spin": "up", "filling": 1.0, "share_on_the_near_atoms": 0.79, "largest_shares": {"Hf41": 0.34, "Hf46": 0.17, "H268": 0.07, "O94": 0.07}}], "included_correction_for_periodic_images_eV": 0.0}, {"charge": "−1", "net_spin_moment_mu_B": 0, "atoms": [{"atom": "H268", "bonds_angstrom": {"Hf41": 1.926, "Hf46": 2.027}, "bond_angles_degrees": [149.6], "iao_charge": -0.3}], "new_bonds_angstrom": {"Hf41–H268": 1.93, "Hf46–H268": 2.03}, "largest_move_of_a_host_atom_angstrom": {"within 5 Å": 0.63, "beyond": 0.24}, "localised_orbitals": [{"eV": 0.62, "spin": "both", "filling": 1.0, "share_on_the_near_atoms": 0.64, "largest_shares": {"O249": 0.16, "O145": 0.09, "O149": 0.06}}, {"eV": 2.54, "spin": "both", "filling": 1.0, "share_on_the_near_atoms": 0.84, "largest_shares": {"Si152": 0.43, "H268": 0.12, "Hf46": 0.11}}], "included_correction_for_periodic_images_eV": 0.07}], "hydrogen's_vibrations_in_r²SCAN": {"charge": "+3", "stretches_with_only_that_bond's_atoms_moving_per_cm": [{"bond": "O266–H268", "length_angstrom": 0.968, "with_H": {"harmonic": 3724, "anharmonic_fundamental": 3553}, "with_D": {"harmonic": 2711, "anharmonic_fundamental": 2620}}], "harmonic_modes_of_its_H_with_all_other_atoms_held_per_cm": [372, 1019, 3616], "their_zero_point_energy_eV": {"H": 0.31, "D": 0.22}}, "higher_forms_with_the_passivant": {"charge +3": {"r²SCAN": [{"eV_higher": 0.15, "net_spin_moment_mu_B": 0, "new_bonds_angstrom": {"Hf41–O138": 2.14, "Hf41–O233": 2.24, "Hf46–O145": 2.0, "Hf48–O244": 2.26, "Si152–O265": 1.65, "O266–H268": 1.0}, "broken_bonds_angstrom": {"Hf36–O117": 2.91, "Hf41–O145": 3.68, "Hf42–O233": 4.16, "Hf45–O138": 4.16, "Hf47–O265": 4.77, "Hf48–O145": 3.97, "Hf49–O244": 3.56}}, {"eV_higher": 0.67, "net_spin_moment_mu_B": 0, "new_bonds_angstrom": {"Hf41–O233": 2.3, "Hf46–O145": 2.53, "Hf48–O244": 2.27, "O133–Si171": 1.94, "O145–H268": 1.0, "Si152–O265": 1.67}, "broken_bonds_angstrom": {"Hf41–O145": 3.54, "Hf42–O233": 3.97, "Hf47–O265": 3.82, "Hf48–O145": 4.29, "Hf49–O244": 3.65}}]}, "charge +2": {"r²SCAN": [{"eV_higher": 0.88, "net_spin_moment_mu_B": 1, "new_bonds_angstrom": {"Hf41–O149": 2.14, "Hf45–O146": 2.69, "Hf46–O94": 2.24, "O149–H268": 0.96, "Si161–O249": 1.57}, "broken_bonds_angstrom": {"Hf44–O149": 3.94, "Hf45–O249": 3.54, "O149–Si161": 3.74}}, {"eV_higher": 1.14, "net_spin_moment_mu_B": 1, "new_bonds_angstrom": {"Hf45–O146": 2.55, "Hf46–O94": 2.28, "O133–Si171": 2.0, "O149–Si152": 1.68, "O149–H268": 0.97, "Si161–O249": 1.6}, "broken_bonds_angstrom": {"Hf44–O149": 4.63, "O149–Si161": 3.01}}, {"eV_higher": 1.3, "net_spin_moment_mu_B": 1, "new_bonds_angstrom": {"Hf45–O146": 2.52, "Hf46–O94": 2.32, "O133–Si171": 2.03, "O149–H268": 0.96, "Si161–O249": 1.6}, "broken_bonds_angstrom": {"O149–Si161": 3.2}}, {"eV_higher": 1.34, "net_spin_moment_mu_B": 1, "new_bonds_angstrom": {"Hf45–O146": 2.62, "Hf46–O94": 2.46, "O133–Si171": 2.1, "O149–H268": 0.96, "Si161–O249": 1.72}, "broken_bonds_angstrom": {"Hf44–O149": 3.32}}]}, "charge +1": {"r²SCAN": [{"eV_higher": 0.47, "net_spin_moment_mu_B": 0, "new_bonds_angstrom": {"Hf46–H268": 2.35, "Si152–H268": 1.47}}, {"eV_higher": 1.34, "net_spin_moment_mu_B": 0, "new_bonds_angstrom": {"Hf46–Si152": 3.0, "O249–H268": 0.97}}, {"eV_higher": 1.5, "net_spin_moment_mu_B": 0, "new_bonds_angstrom": {"Hf46–Si152": 3.02, "O266–H268": 0.96}}, {"eV_higher": 1.57, "net_spin_moment_mu_B": 0, "new_bonds_angstrom": {"Hf46–Si152": 3.07, "O149–H268": 0.97, "Si161–O249": 1.77}, "broken_bonds_angstrom": {"Hf44–O149": 3.02}}, {"eV_higher": 1.82, "net_spin_moment_mu_B": 0, "new_bonds_angstrom": {"Hf41–O149": 2.16, "Hf45–O146": 2.78, "Hf46–O94": 2.32, "Hf46–Si152": 2.94, "O149–H268": 0.96, "Si161–O249": 1.57}, "broken_bonds_angstrom": {"Hf44–O149": 3.61, "Hf45–O249": 3.58, "O149–Si161": 3.92}}, {"eV_higher": 2.55, "net_spin_moment_mu_B": 0, "new_bonds_angstrom": {"Hf41–O138": 2.16, "Hf41–O233": 2.25, "Hf46–O145": 2.03, "Hf48–O244": 2.32, "Si152–O265": 1.64, "O266–H268": 0.97}, "broken_bonds_angstrom": {"Hf41–O145": 3.73, "Hf42–O233": 4.2, "Hf45–O138": 3.95, "Hf47–O265": 4.83, "Hf48–O145": 3.93, "Hf49–O244": 3.62}}]}, "charge 0": {"HSE06": [{"eV_higher": 0.1, "net_spin_moment_mu_B": 1, "new_bonds_angstrom": {"Hf46–H268": 2.43, "Si152–H268": 1.46}}], "r²SCAN": [{"eV_higher": 0.15, "net_spin_moment_mu_B": 1, "new_bonds_angstrom": {"Hf46–H268": 2.38, "Si152–H268": 1.46}}, {"eV_higher": 0.25, "net_spin_moment_mu_B": 1, "new_bonds_angstrom": {"Hf41–H268": 2.09, "Hf46–H268": 2.06}}, {"eV_higher": 0.77, "net_spin_moment_mu_B": 1, "new_bonds_angstrom": {"Hf46–Si152": 2.87, "O249–H268": 0.97}}, {"eV_higher": 1.03, "net_spin_moment_mu_B": 1, "new_bonds_angstrom": {"Hf46–Si152": 2.93, "O149–H268": 0.96, "Si161–O249": 1.74}, "broken_bonds_angstrom": {"Hf44–O149": 3.0}}, {"eV_higher": 1.33, "net_spin_moment_mu_B": 1, "new_bonds_angstrom": {"Hf46–Si152": 2.9, "O266–H268": 0.96}}]}, "charge −1": {"r²SCAN": [{"eV_higher": 0.67, "net_spin_moment_mu_B": 0, "new_bonds_angstrom": {"Hf46–H268": 2.04, "Si152–H268": 1.62}}, {"eV_higher": 0.82, "net_spin_moment_mu_B": 0, "new_bonds_angstrom": {"Hf46–H268": 2.05, "Si152–H268": 1.61, "Si161–O249": 1.95}}, {"eV_higher": 1.06, "net_spin_moment_mu_B": 0, "new_bonds_angstrom": {"Hf41–H268": 1.9, "Hf46–O233": 2.01, "Hf46–H268": 2.05}, "broken_bonds_angstrom": {"Hf42–O233": 3.34, "Hf48–O233": 3.95}}, {"eV_higher": 1.45, "net_spin_moment_mu_B": 0, "new_bonds_angstrom": {"Hf46–O233": 2.02, "Hf48–O244": 2.27, "Hf49–O146": 2.76, "O133–Si171": 1.95, "Si152–H268": 1.47, "Si161–O249": 1.79}, "broken_bonds_angstrom": {"Hf42–O233": 3.59, "Hf48–O233": 3.96, "Hf49–O244": 3.56}}, {"eV_higher": 2.35, "net_spin_moment_mu_B": 0, "new_bonds_angstrom": {"Hf45–O146": 2.66, "Hf46–O94": 2.4, "Hf46–Si152": 2.77, "O149–H268": 0.96, "Si161–O249": 1.69}, "broken_bonds_angstrom": {"Hf46–O106": 2.92}}, {"eV_higher": 2.48, "net_spin_moment_mu_B": 0, "new_bonds_angstrom": {"Hf46–Si152": 2.85, "O145–H268": 0.97, "Si161–O249": 1.82}}, {"eV_higher": 3.12, "net_spin_moment_mu_B": 0, "new_bonds_angstrom": {"Hf46–Si152": 2.94, "O122–H268": 0.98, "Si161–O249": 1.83}}, {"eV_higher": 3.46, "net_spin_moment_mu_B": 0, "new_bonds_angstrom": {"Hf46–Si152": 2.99, "Si161–O249": 1.81, "O233–H268": 0.99}}]}}, "charges_tried_and_not_held_with_the_passivant": {"r²SCAN": {"−2": "an electron lay in the stack's own empty states, wholly or in part", "−3": "an electron lay in the stack's own empty states, wholly or in part"}}, "run_times": ["r²SCAN relaxation in our DFT code, 93 runs (266 to 268 atoms): 122 to 2,504 s each on 16 vCPUs (AMD EPYC, AMD EPYC 9755, AMD EPYC 9R45, Intel Xeon, Intel Xeon 6975P-C, Intel Xeon Platinum 8488C).", "search of the defect's forms with the learned potential PET-MAD, 7 runs (266 to 268 atoms): 237 to 589 s each on 16 vCPUs (AMD EPYC, Intel Xeon).", "r²SCAN single point with a search for lower states in our DFT code, 15 runs (266 to 268 atoms): 174 to 1,080 s each on 32 vCPUs (AMD EPYC, AMD EPYC 9755, Intel Xeon).", "r²SCAN rough single points on the proposed forms in our DFT code, 10 runs (266 to 268 atoms): 70 to 399 s each on 16 vCPUs (AMD EPYC, Intel Xeon).", "relaxations with a learned potential, and not DFT, 33 runs (266 to 268 atoms): 4 to 27 s each on one shared H100.", "HSE06 relaxation in our DFT code (267 atoms): 445 s on 32 vCPUs (AMD EPYC).", "HSE06 single point with a search for lower states in our DFT code, 6 runs (266 to 268 atoms): 55 to 228 s each on one H200.", "HSE06 relaxation in our DFT code, 5 runs (266 to 268 atoms): 20 to 49 s each on one H200.", "HSE06 relaxation in our DFT code, 10 runs (266 to 268 atoms): 23 to 50 s each on one H100.", "HSE06 single point with a search for lower states in our DFT code, 8 runs (266 to 268 atoms): 61 to 69 s each on one H100.", "r²SCAN relaxation in our DFT code, 18 runs (267 atoms): 16 to 36 s each on one H100.", "r²SCAN single point with a search for lower states in our DFT code, 7 runs (267 atoms): 19 to 20 s each on one H100.", "HISS single point with a search for lower states in our DFT code, 4 runs (266 to 267 atoms): 80 to 98 s each on one H200.", "HISS single point with a search for lower states in our DFT code, 7 runs (266 to 267 atoms): 78 to 273 s each on one H100.", "TASK single point with a search for lower states in our DFT code, 10 runs (266 to 267 atoms): 244 to 1,218 s each on 32 vCPUs (AMD EPYC).", "TASK single point with a search for lower states in our DFT code (267 atoms): 20 s on one H200.", "r²SCAN displacements of hydrogen in our DFT code (267 atoms): 1,818 s on 16 vCPUs (Intel Xeon Platinum 8488C)."]}